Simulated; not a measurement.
{"subject": "A step of wet etching: the Si–N bond of Si(NH₂)₃–NHSiH₃, attacked in water by water, helped by HF, with 3 further water molecules", "context": "The cluster is a free molecule that stands for one site of silicon nitride, with no lattice to hold it. The etchant is met in dilute HF. Clusters and etchants are crossed systematically, so this needn't be a workable etch, and one step's rate isn't a film's etch rate.", "cluster_smiles": "N[Si:1](N)(N)[NH:2][SiH3]", "etchant_smiles": "[OH2:3].F", "numbered_atoms": "1 is the centre, 2 leaves it, and 3 or an atom like it attacks. Protons on N, O, S and halogens are free to move, so the names are of the starting forms.", "total_charge": 0, "method": {"search": "A learned potential (OrbMol-v2), with a correction for the solvent that we fitted to DFT, searched at random for the complexes, intermediates and saddles, with protons passing directly or by way of the other molecules. It kept only paths on which the named etchant breaks the named bond, though a water may bind the centre too, and which leave the cluster's other bonds whole. So an attack by another of the molecules, on another bond or on a capping group may be faster. Most of that search ran on a quicker network that we taught to copy the potential, which then refined the lowest. All structures are closed shells, so no path by way of radicals, or of the solid's own electrons and holes, was searched.", "structures_and_vibrations": "B3LYP-D4 in PySCF, in a C-PCM continuum of water with SMD's radii (but at least 2 Å for metals), then converged the lowest candidates, followed each saddle downhill to both its ends by relaxations in short steps, and gave the vibrations, by differences of its forces. Its basis is def2-SVP on H to F, and def2-TZVP on heavier atoms without the main groups' f functions, with diffuse functions on N, chalcogens and halogens. Every structure, vibration and energy here is from DFT or beyond. ", "energies": "Final energies are single points by PySCF, in the def2-TZVPD basis with density fitting, in SMD's continuum of water at 25 °C, with SMD18's radii for Br and I and at least 2 Å for each metal. Elements past Kr have def2's scalar-relativistic core potentials, and there is no other relativity, no spin–orbit coupling and no counterpoise correction. The second continuum is C-PCM, with 1.2 times the van der Waals radii (1.32 Å for H, and at least 2.4 Å for metals) and no surface tensions. The values in a vacuum are on the same structures. There most ions with two or more negative charges don't bind their last electrons, which only the basis holds in. CCSD(T) is a composite estimate of its basis limit in a vacuum, with ωB97M-V's solvation energy added: Hartree–Fock in quadruple zeta, MP2's correlation extrapolated from triple and quadruple zeta (both by PySCF), and Psi4's DLPNO-CCSD(T) less its local MP2 in triple zeta, with its normal cut-offs, but for a tight one on pairs and looser ones on triples. The bases are jun-cc-pV(n+d)Z for H, B to F and Al to Cl, cc-pwCVnZ for the d block, and aug-cc-pwCVnZ less its highest diffuse shell for the heavier p block, with core potentials from Cu on. The d block's outer cores and the heavier p block's d shells are correlated, and other cores are frozen. On 14 small reactions of ours, the local approximation was 0.014 eV (0.6% of their mean size) from canonical CCSD(T) on average, and at most 0.04 eV (3%), and bound every complex a little too weakly.", "charges_and_bond_orders": "Charges, Wiberg's bond orders (both in intrinsic atomic orbitals) and frontier levels are ωB97M-V's in SMD. Atoms are numbered by their lines in that point's own structure, and angles are in degrees.", "free_energies": "A free energy adds to each method's energy the zero-point and thermal terms of a rigid rotor and harmonic oscillator, with Grimme's free-rotor entropy for soft modes, at 1 mol/L. Each state is the lowest arrangement that was found for it, with no symmetry number or entropy of conformers, so values are for one bond. Changes of conformer and of hydrogen bonds, the moves of protons away from an intermediate's centre or within the reactants' and products' complexes, and a metal's uptake of water are all taken to be fast.", "barriers_and_rates": "The barrier is the largest rise in free energy along the path, from the separate reactants, their complex, or any intermediate that is reached before that rise's top. B3LYP-D4, with estimated thermal terms, judges which minima off the path are so reached. But where such a minimum seemed deep enough to raise the barrier, and its way in lay within about 30 kJ/mol of that top, ωB97M-V at 25 °C settles it for all methods. Every method's barrier is along the path that is lowest by ωB97M-V, which needn't be its own lowest. Rates are Eyring's, with no tunnelling or recrossing. The continuum is that of pure water at 25 °C at every temperature, which is a rough stand-in for a hot or concentrated bath, and its own entropy is counted in the energy. Bringing molecules together costs a gas's entropy here, so a barrier from the separate reactants probably grows too fast with temperature, by roughly 15 kJ/mol in 100 K, and these rates give no reliable activation energy."}, "known_errors": "These calculations missed their check against measurements, in every method. On 31 measured rates of molecules in water, ωB97M-V's barriers are 13 kJ/mol (17%) off on average, which is over a hundredfold in rate. It orders 49 of 53 clearly different pairs of molecules' rates rightly, but its differences are about as far off as the measured ones are large. Against 19 etch rates of Si, Ge and their compounds, each taken as one site's barrier, it's 27 kJ/mol (30%) off, and orders only 16 of 21 clear pairs rightly, so it doesn't predict selectivities. Its 22 activation energies are 30 kJ/mol (51%) too low on average. No molecule tested an oxidation, fluoride's attack on Si, or any bond of Si or Ge but Si–O, and nothing tested HfO₂, ZrO₂, a low-k film or any III–V compound but AlN. For Si–N bonds, ωB97M-V's barriers are 38 kJ/mol (40%) too low on average against six etch rates of silicon nitride, and they wrongly make it faster than silica in dilute HF. Water's own path also runs in such a bath, so a barrier above water's doesn't mean that this etchant slows the step. In our own tests, three new searches in place of the one, with an earlier and less thorough way of following them up, moved 102 barriers by 4 kJ/mol (6%) on average, 13 of them by over 10, and by at most 26. Converging and vibrating the structures again in a triple-zeta basis on every atom moved 21 smaller cases' barriers by 1.2 kJ/mol (1.4%) on average, and by at most 4. The forces leave out the grid's response. Adding it, on a finer grid, moved 34 structures' free energies by 0.3 kJ/mol on average (0.4% of a typical barrier), and by at most 3.", "separate_reactants": {"about": "The zero of every level is the cluster alone at 1 mol/L, and the etchant together with its waters at 1 mol/L, each in the continuum.", "cluster": {"centre": "Si2", "centre's_charge": 1.74, "centre's_neighbours": [{"atoms": "Si2–N5", "group": "NH(Si), which leaves", "length_ang": 1.733, "bond_order": 0.74, "charge": -1.2, "hydrogen_bonds_accepted": 0}, {"atoms": "Si2–N1", "group": "NH₂", "length_ang": 1.723, "bond_order": 0.79, "charge": -1.05, "hydrogen_bonds_accepted": 0, "angle_from_the_leaving_atom": 103}, {"atoms": "Si2–N3", "group": "NH₂", "length_ang": 1.719, "bond_order": 0.81, "charge": -1.06, "hydrogen_bonds_accepted": 0, "angle_from_the_leaving_atom": 121}, {"atoms": "Si2–N4", "group": "NH₂", "length_ang": 1.72, "bond_order": 0.81, "charge": -1.05, "hydrogen_bonds_accepted": 0, "angle_from_the_leaving_atom": 104}], "highest_filled_eV": -9.282, "lowest_empty_eV": 0.824}, "etchant_with_its_waters": {"molecules": "HF + 4 H₂O", "highest_filled_eV": -11.544, "imaginary_modes_counted_as_real_per_cm": ["13i"]}}, "mechanism": "associative: the centre takes a new group, and the bond breaks afterwards", "lowest_path_found": [{"point": "the reactants' complex", "molecules": "Si₂H₁₁N₄⁺ + F⁻ + 4 H₂O", "free_energy_at_25_C_kJ_per_mol": {"ωB97M-V": -3.9, "PBE0-D3(BJ)": -9.8, "r²SCAN-D4": -11.5, "LC-ωPBE-D3(BJ)": -7.3, "ωB97M-V in C-PCM": 9.6}, "energy_without_thermal_terms_by_ωB97M-V_kJ_per_mol": -68.6, "centre": "Si2", "centre's_charge": 1.78, "centre's_neighbours": [{"atoms": "Si2–N5", "group": "NH(Si), which leaves", "length_ang": 1.691, "bond_order": 0.85, "charge": -1.2, "hydrogen_bonds_accepted": 0}, {"atoms": "Si2–N1", "group": "NH₃", "length_ang": 1.844, "bond_order": 0.55, "charge": -0.81, "hydrogen_bonds_accepted": 0, "angle_from_the_leaving_atom": 105}, {"atoms": "Si2–N3", "group": "NH₂", "length_ang": 1.691, "bond_order": 0.87, "charge": -1.04, "hydrogen_bonds_accepted": 0, "angle_from_the_leaving_atom": 110}, {"atoms": "Si2–N4", "group": "NH₂", "length_ang": 1.715, "bond_order": 0.81, "charge": -1.02, "hydrogen_bonds_accepted": 1, "angle_from_the_leaving_atom": 115}], "imaginary_modes_counted_as_real_per_cm": ["23i"]}, {"point": "saddle 1", "what": "Between the two ends of its descents, Si2–O7 forms.", "unstable_mode_per_cm": "110i", "that_mode_mostly_changes": ["Si2–O7"], "free_energy_at_25_C_kJ_per_mol": {"ωB97M-V": 26.1, "PBE0-D3(BJ)": 25.7, "r²SCAN-D4": 20.5, "LC-ωPBE-D3(BJ)": 24.4, "ωB97M-V in C-PCM": 34.3}, "energy_without_thermal_terms_by_ωB97M-V_kJ_per_mol": -52.6, "centre": "Si2", "centre's_charge": 1.73, "centre's_neighbours": [{"atoms": "Si2–N5", "group": "NH(Si), which leaves", "length_ang": 1.709, "bond_order": 0.78, "charge": -1.21, "hydrogen_bonds_accepted": 0}, {"atoms": "Si2–N1", "group": "NH₃", "length_ang": 1.901, "bond_order": 0.5, "charge": -0.77, "hydrogen_bonds_accepted": 0, "angle_from_the_leaving_atom": 99}, {"atoms": "Si2–N3", "group": "NH₂", "length_ang": 1.704, "bond_order": 0.85, "charge": -1.03, "hydrogen_bonds_accepted": 0, "angle_from_the_leaving_atom": 114}, {"atoms": "Si2–N4", "group": "NH₂", "length_ang": 1.729, "bond_order": 0.8, "charge": -1.0, "hydrogen_bonds_accepted": 1, "angle_from_the_leaving_atom": 115}, {"atoms": "Si2–O7", "group": "OH₂", "length_ang": 2.325, "bond_order": 0.2, "charge": -0.75, "hydrogen_bonds_accepted": 0, "angle_from_the_leaving_atom": 85}]}, {"point": "intermediate 1", "what": "an adduct", "molecules": "Si₂H₁₃N₄O⁺ + F⁻ + 3 H₂O", "free_energy_at_25_C_kJ_per_mol": {"ωB97M-V": 20.9, "PBE0-D3(BJ)": 19.3, "r²SCAN-D4": 13.4, "LC-ωPBE-D3(BJ)": 17.3, "ωB97M-V in C-PCM": 29.2}, "energy_without_thermal_terms_by_ωB97M-V_kJ_per_mol": -58.3, "centre": "Si2", "centre's_charge": 1.72, "centre's_neighbours": [{"atoms": "Si2–N5", "group": "NH(Si), which leaves", "length_ang": 1.727, "bond_order": 0.73, "charge": -1.22, "hydrogen_bonds_accepted": 0}, {"atoms": "Si2–N1", "group": "NH₃", "length_ang": 1.949, "bond_order": 0.46, "charge": -0.77, "hydrogen_bonds_accepted": 0, "angle_from_the_leaving_atom": 95}, {"atoms": "Si2–N3", "group": "NH₂", "length_ang": 1.71, "bond_order": 0.84, "charge": -1.03, "hydrogen_bonds_accepted": 0, "angle_from_the_leaving_atom": 116}, {"atoms": "Si2–N4", "group": "NH₂", "length_ang": 1.738, "bond_order": 0.79, "charge": -1.0, "hydrogen_bonds_accepted": 1, "angle_from_the_leaving_atom": 116}, {"atoms": "Si2–O7", "group": "OH₂", "length_ang": 2.03, "bond_order": 0.32, "charge": -0.71, "hydrogen_bonds_accepted": 0, "angle_from_the_leaving_atom": 89}]}, {"point": "saddle 2", "what": "Between the two ends of its descents, H23 moves from O7 to O10 and H24 moves from O10 to F8.", "unstable_mode_per_cm": "678i", "that_mode_mostly_changes": ["O10–H23", "O7–H23"], "free_energy_at_25_C_kJ_per_mol": {"ωB97M-V": 15.3, "PBE0-D3(BJ)": 9.6, "r²SCAN-D4": 0.4, "LC-ωPBE-D3(BJ)": 7.4, "ωB97M-V in C-PCM": 22.9}, "energy_without_thermal_terms_by_ωB97M-V_kJ_per_mol": -54.3, "note": "By ωB97M-V, with the thermal terms, it lies under a neighbouring minimum, and so is no barrier from that side.", "centre": "Si2", "centre's_charge": 1.71, "centre's_neighbours": [{"atoms": "Si2–N5", "group": "NH(Si), which leaves", "length_ang": 1.743, "bond_order": 0.73, "charge": -1.19, "hydrogen_bonds_accepted": 0}, {"atoms": "Si2–N1", "group": "NH₃", "length_ang": 1.989, "bond_order": 0.43, "charge": -0.77, "hydrogen_bonds_accepted": 0, "angle_from_the_leaving_atom": 90}, {"atoms": "Si2–N3", "group": "NH₂", "length_ang": 1.726, "bond_order": 0.81, "charge": -1.04, "hydrogen_bonds_accepted": 0, "angle_from_the_leaving_atom": 121}, {"atoms": "Si2–N4", "group": "NH₂", "length_ang": 1.756, "bond_order": 0.74, "charge": -1.0, "hydrogen_bonds_accepted": 1, "angle_from_the_leaving_atom": 118}, {"atoms": "Si2–O7", "group": "OH₂", "length_ang": 1.854, "bond_order": 0.45, "charge": -0.76, "hydrogen_bonds_accepted": 0, "angle_from_the_leaving_atom": 88}], "other_changing_bonds": [{"atoms": "O7–H23", "length_ang": 1.193, "bond_order": 0.43}, {"atoms": "F8–H24", "length_ang": 1.314, "bond_order": 0.27}, {"atoms": "O10–H23", "length_ang": 1.225, "bond_order": 0.41}, {"atoms": "O10–H24", "length_ang": 1.083, "bond_order": 0.57}]}, {"point": "intermediate 2", "what": "an adduct", "molecules": "Si₂H₁₂N₄O + HF + 3 H₂O", "free_energy_at_25_C_kJ_per_mol": {"ωB97M-V": -5.6, "PBE0-D3(BJ)": -6.9, "r²SCAN-D4": -12.2, "LC-ωPBE-D3(BJ)": -8.9, "ωB97M-V in C-PCM": -3.3}, "energy_without_thermal_terms_by_ωB97M-V_kJ_per_mol": -75.5, "centre": "Si2", "centre's_charge": 1.72, "centre's_neighbours": [{"atoms": "Si2–N5", "group": "NH(Si), which leaves", "length_ang": 1.748, "bond_order": 0.72, "charge": -1.19, "hydrogen_bonds_accepted": 0}, {"atoms": "Si2–N1", "group": "NH₃", "length_ang": 2.065, "bond_order": 0.38, "charge": -0.77, "hydrogen_bonds_accepted": 0, "angle_from_the_leaving_atom": 88}, {"atoms": "Si2–N3", "group": "NH₂", "length_ang": 1.767, "bond_order": 0.71, "charge": -1.0, "hydrogen_bonds_accepted": 1, "angle_from_the_leaving_atom": 116}, {"atoms": "Si2–N4", "group": "NH₂", "length_ang": 1.729, "bond_order": 0.81, "charge": -1.04, "hydrogen_bonds_accepted": 0, "angle_from_the_leaving_atom": 122}, {"atoms": "Si2–O9", "group": "OH", "length_ang": 1.769, "bond_order": 0.53, "charge": -0.83, "hydrogen_bonds_accepted": 1, "angle_from_the_leaving_atom": 93}]}, {"point": "saddle 3", "what": "Between the two ends of its descents, H23 moves from O9 to N5.", "unstable_mode_per_cm": "900i", "that_mode_mostly_changes": ["N5–H23", "O9–H23"], "free_energy_at_25_C_kJ_per_mol": {"ωB97M-V": 18.0, "PBE0-D3(BJ)": 8.7, "r²SCAN-D4": -0.6, "LC-ωPBE-D3(BJ)": 10.0, "ωB97M-V in C-PCM": 30.5}, "energy_without_thermal_terms_by_ωB97M-V_kJ_per_mol": -53.9, "centre": "Si2", "centre's_charge": 1.72, "centre's_neighbours": [{"atoms": "Si2–N5", "group": "NH(Si), which leaves", "length_ang": 1.828, "bond_order": 0.59, "charge": -1.08, "hydrogen_bonds_accepted": 1}, {"atoms": "Si2–N1", "group": "NH₂", "length_ang": 1.716, "bond_order": 0.84, "charge": -1.03, "hydrogen_bonds_accepted": 0, "angle_from_the_leaving_atom": 117}, {"atoms": "Si2–N3", "group": "NH₃", "length_ang": 2.048, "bond_order": 0.4, "charge": -0.78, "hydrogen_bonds_accepted": 0, "angle_from_the_leaving_atom": 86}, {"atoms": "Si2–N4", "group": "NH₂", "length_ang": 1.758, "bond_order": 0.74, "charge": -1.0, "hydrogen_bonds_accepted": 1, "angle_from_the_leaving_atom": 114}, {"atoms": "Si2–O7", "group": "OH", "length_ang": 1.742, "bond_order": 0.58, "charge": -0.93, "hydrogen_bonds_accepted": 0, "angle_from_the_leaving_atom": 93}], "other_changing_bonds": [{"atoms": "N5–H23", "length_ang": 1.348, "bond_order": 0.38}, {"atoms": "O9–H23", "length_ang": 1.181, "bond_order": 0.46}]}, {"point": "intermediate 3", "what": "an adduct", "molecules": "Si₂H₁₃N₄O⁺ + F⁻ + 3 H₂O", "free_energy_at_25_C_kJ_per_mol": {"ωB97M-V": -24.5, "PBE0-D3(BJ)": -25.2, "r²SCAN-D4": -32.7, "LC-ωPBE-D3(BJ)": -28.8, "ωB97M-V in C-PCM": -14.6}, "energy_without_thermal_terms_by_ωB97M-V_kJ_per_mol": -109.0, "centre": "Si2", "centre's_charge": 1.73, "centre's_neighbours": [{"atoms": "Si2–N5", "group": "NH₂(Si), which leaves", "length_ang": 2.011, "bond_order": 0.41, "charge": -0.94, "hydrogen_bonds_accepted": 0}, {"atoms": "Si2–N1", "group": "NH₃", "length_ang": 1.971, "bond_order": 0.44, "charge": -0.77, "hydrogen_bonds_accepted": 0, "angle_from_the_leaving_atom": 179}, {"atoms": "Si2–N3", "group": "NH₂", "length_ang": 1.748, "bond_order": 0.75, "charge": -1.01, "hydrogen_bonds_accepted": 1, "angle_from_the_leaving_atom": 90}, {"atoms": "Si2–N4", "group": "NH₂", "length_ang": 1.715, "bond_order": 0.84, "charge": -1.03, "hydrogen_bonds_accepted": 0, "angle_from_the_leaving_atom": 90}, {"atoms": "Si2–O7", "group": "OH", "length_ang": 1.66, "bond_order": 0.71, "charge": -0.95, "hydrogen_bonds_accepted": 0, "angle_from_the_leaving_atom": 88}]}, {"point": "saddle 4", "what": "Between the two ends of its descents, Si2–N5 breaks.", "unstable_mode_per_cm": "38i", "that_mode_mostly_changes": ["Si2–N5"], "free_energy_at_25_C_kJ_per_mol": {"ωB97M-V": -11.2, "PBE0-D3(BJ)": -11.7, "r²SCAN-D4": -19.9, "LC-ωPBE-D3(BJ)": -11.2, "ωB97M-V in C-PCM": -1.3}, "energy_without_thermal_terms_by_ωB97M-V_kJ_per_mol": -83.5, "centre": "Si2", "centre's_charge": 1.79, "centre's_neighbours": [{"atoms": "Si2–N5", "group": "NH₂(Si), which leaves", "length_ang": 2.773, "bond_order": 0.11, "charge": -1.01, "hydrogen_bonds_accepted": 0}, {"atoms": "Si2–N1", "group": "NH₃", "length_ang": 1.869, "bond_order": 0.53, "charge": -0.78, "hydrogen_bonds_accepted": 0, "angle_from_the_leaving_atom": 178}, {"atoms": "Si2–N3", "group": "NH₂", "length_ang": 1.726, "bond_order": 0.78, "charge": -1.02, "hydrogen_bonds_accepted": 1, "angle_from_the_leaving_atom": 82}, {"atoms": "Si2–N4", "group": "NH₂", "length_ang": 1.697, "bond_order": 0.86, "charge": -1.04, "hydrogen_bonds_accepted": 0, "angle_from_the_leaving_atom": 81}, {"atoms": "Si2–O7", "group": "OH", "length_ang": 1.62, "bond_order": 0.81, "charge": -0.94, "hydrogen_bonds_accepted": 0, "angle_from_the_leaving_atom": 80}]}, {"point": "the products' complex", "molecules": "SiH₁₀N₃O₂⁺ + SiH₅N + F⁻ + 2 H₂O", "free_energy_at_25_C_kJ_per_mol": {"ωB97M-V": -84.7, "PBE0-D3(BJ)": -82.9, "r²SCAN-D4": -94.6, "LC-ωPBE-D3(BJ)": -87.5, "ωB97M-V in C-PCM": -71.5}, "energy_without_thermal_terms_by_ωB97M-V_kJ_per_mol": -166.7, "centre": "Si2", "centre's_charge": 1.79, "centre's_neighbours": [{"atoms": "Si2–N5", "group": "NH₂(Si), which leaves", "length_ang": 4.061, "bond_order": 0, "charge": -1.03, "hydrogen_bonds_accepted": 1}, {"atoms": "Si2–N1", "group": "NH₃", "length_ang": 1.953, "bond_order": 0.46, "charge": -0.77, "hydrogen_bonds_accepted": 0}, {"atoms": "Si2–N3", "group": "NH₂", "length_ang": 1.732, "bond_order": 0.78, "charge": -1.03, "hydrogen_bonds_accepted": 1}, {"atoms": "Si2–N4", "group": "NH₃", "length_ang": 1.963, "bond_order": 0.43, "charge": -0.76, "hydrogen_bonds_accepted": 0}, {"atoms": "Si2–O7", "group": "OH", "length_ang": 1.656, "bond_order": 0.73, "charge": -0.96, "hydrogen_bonds_accepted": 0}, {"atoms": "Si2–O10", "group": "OH", "length_ang": 1.673, "bond_order": 0.71, "charge": -0.91, "hydrogen_bonds_accepted": 0}]}], "barrier": {"at_25_C_kJ_per_mol": {"ωB97M-V": 30.1, "PBE0-D3(BJ)": 35.5, "r²SCAN-D4": 32.0, "LC-ωPBE-D3(BJ)": 31.7, "ωB97M-V in C-PCM": 34.3}, "range_over_the_methods_kJ_per_mol": 5.4, "that_range_as_percent_of_ωB97M-V's_barrier": 18, "by_ωB97M-V_it_runs": "from the reactants' complex to saddle 1", "its_parts_by_ωB97M-V_kJ_per_mol": {"energy_in_a_vacuum": 16.1, "the_continuum": -0.1, "zero_point_energy": 4.7, "thermal_enthalpy": -5.4, "minus_T_times_entropy": 14.8}, "the_same_rise_by_the_structures'_B3LYP-D4_kJ_per_mol": 38.8}, "rates": [{"celsius": 25, "barrier_by_ωB97M-V_kJ_per_mol": 30.1, "log10_of_the_rate_per_second_with_1_mol_per_L_of_etchant": {"ωB97M-V": 7.5, "PBE0-D3(BJ)": 6.6, "r²SCAN-D4": 7.2, "LC-ωPBE-D3(BJ)": 7.2, "ωB97M-V in C-PCM": 6.8}, "log10_of_the_dilute_rate_constant_from_the_separate_reactants_by_ωB97M-V_L_per_mol_s": 8.2}, {"celsius": 80, "barrier_by_ωB97M-V_kJ_per_mol": 37.6, "log10_of_the_rate_per_second_with_1_mol_per_L_of_etchant": {"ωB97M-V": 7.3, "PBE0-D3(BJ)": 7.3, "r²SCAN-D4": 7.8, "LC-ωPBE-D3(BJ)": 7.6, "ωB97M-V in C-PCM": 6.1}}], "ways_into_side_wells": [{"from": "intermediate 2", "to": "an adduct", "point": "saddle 5", "what": "Between the two ends of its descents, H17 moves from O11 to N4, H23 moves from O9 to O11 and H24 moves from F8 to O9.", "unstable_mode_per_cm": "878i", "that_mode_mostly_changes": ["O11–H17", "N4–H17"], "free_energy_at_25_C_kJ_per_mol": {"ωB97M-V": 23.9, "PBE0-D3(BJ)": 11.0, "r²SCAN-D4": 3.2, "LC-ωPBE-D3(BJ)": 12.1, "ωB97M-V in C-PCM": 34.8}, "energy_without_thermal_terms_by_ωB97M-V_kJ_per_mol": -38.9, "centre": "Si2", "centre's_charge": 1.73, "centre's_neighbours": [{"atoms": "Si2–N5", "group": "NH(Si), which leaves", "length_ang": 1.738, "bond_order": 0.77, "charge": -1.18, "hydrogen_bonds_accepted": 0}, {"atoms": "Si2–N1", "group": "NH₂", "length_ang": 1.748, "bond_order": 0.76, "charge": -1.01, "hydrogen_bonds_accepted": 1, "angle_from_the_leaving_atom": 123}, {"atoms": "Si2–N3", "group": "NH₃", "length_ang": 2.016, "bond_order": 0.41, "charge": -0.76, "hydrogen_bonds_accepted": 0, "angle_from_the_leaving_atom": 89}, {"atoms": "Si2–N4", "group": "NH₃", "length_ang": 1.888, "bond_order": 0.55, "charge": -0.86, "hydrogen_bonds_accepted": 0, "angle_from_the_leaving_atom": 96}, {"atoms": "Si2–O7", "group": "OH", "length_ang": 1.694, "bond_order": 0.67, "charge": -0.88, "hydrogen_bonds_accepted": 1, "angle_from_the_leaving_atom": 118}], "other_changing_bonds": [{"atoms": "N4–H17", "length_ang": 1.23, "bond_order": 0.5}, {"atoms": "F8–H24", "length_ang": 1.046, "bond_order": 0.51}, {"atoms": "O9–H23", "length_ang": 1.032, "bond_order": 0.65}, {"atoms": "O9–H24", "length_ang": 1.343, "bond_order": 0.32}, {"atoms": "O11–H17", "length_ang": 1.299, "bond_order": 0.36}, {"atoms": "O11–H23", "length_ang": 1.539, "bond_order": 0.21}]}], "net_reaction": {"about": "That bond's reaction with the neutral reagent, between separate molecules in the continuum with no explicit water, each at 1 mol/L but for water, which is pure. Against eight measured equilibria, ωB97M-V's net reactions are 28 kJ/mol (109%) too favourable for the four in which HF replaces a borate's OH, and 6 (47%) off on average for the rest.", "smiles": "N[Si](N)(N)N[SiH3] + O >> N[SiH3] + N[Si](N)(N)O", "free_energy_at_25_C_kJ_per_mol": {"ωB97M-V": -40.0, "PBE0-D3(BJ)": -36.6, "r²SCAN-D4": -42.0, "LC-ωPBE-D3(BJ)": -35.9, "CCSD(T)": -38.2, "ωB97M-V in C-PCM": -43.5}, "energy_without_thermal_terms_by_ωB97M-V_kJ_per_mol": -24.2}, "other_saddles_or_held_points": {"about": "These are the structures' own B3LYP-D4 energies, with no thermal terms, above the reactants' complex. None is on the paths above.", "list": [{"between": ["an adduct", "an adduct"], "is_a_saddle": true, "energy_kJ_per_mol": -19.2, "changing_bonds_ang": ["N–H 1.20", "O–H 1.33"]}, {"between": ["an adduct", "an adduct"], "is_a_saddle": true, "energy_kJ_per_mol": -6.6, "changing_bonds_ang": ["N–H 1.27", "O–H 1.24"]}, {"between": ["the products' complex", "an adduct"], "is_a_saddle": true, "energy_kJ_per_mol": 0.9, "changing_bonds_ang": ["Si–N 2.51"]}, {"between": ["the products' complex", "an adduct"], "is_a_saddle": true, "energy_kJ_per_mol": 12.6, "changing_bonds_ang": ["Si–N 2.87"]}, {"between": ["an adduct", "an adduct"], "is_a_saddle": true, "energy_kJ_per_mol": 22.5, "changing_bonds_ang": ["N–H 1.30", "O–H 1.02", "O–H 1.21"]}, {"between": ["an adduct", "an adduct"], "is_a_saddle": true, "energy_kJ_per_mol": 26.0, "changing_bonds_ang": ["Si–O 2.59"]}, {"between": ["an adduct", "an adduct"], "is_a_saddle": true, "energy_kJ_per_mol": 28.3, "changing_bonds_ang": ["N–H 1.32", "O–H 1.19"]}, {"between": ["an adduct", "an adduct"], "is_a_saddle": true, "energy_kJ_per_mol": 31.3, "changing_bonds_ang": ["Si–O 2.42", "O–H 1.02", "F–H 1.47"]}, {"between": ["an adduct", "an adduct"], "is_a_saddle": true, "energy_kJ_per_mol": 43.3, "changing_bonds_ang": ["O–H 1.21", "O–H 1.74", "O–H 1.22", "O–H 1.45", "O–H 1.06"]}]}, "starts_in_the_search": 10213, "series": ["Si–NHSiH₃, with NH₂ or OH on the centre, in which what changes is the number of OH groups on the centre", "Si–NHSiH₃, with NH₂ or F on the centre, in which what changes is the number of F groups on the centre", "Si–NHSiH₃, with NH₂ or H on the centre, in which what changes is the number of H groups on the centre", "Si–NHSiH₃, with NH₂ or CH₃ on the centre, in which what changes is the number of CH₃ groups on the centre", "Si–NHSiH₃, with NH₂ or SiH₃ on the centre, in which what changes is the number of SiH₃ groups on the centre", "Si–NHSiH₃, with NH₂ or OSiH₃ on the centre, in which what changes is the number of OSiH₃ groups on the centre", "Si(NH₂)–NHSiH₃, with NH₂ or NHSiH₃ on the centre, in which what changes is the number of NHSiH₃ groups on the centre", "Si(NH₂)₃ bound to N, in which what changes is the group that leaves", "Si(NH₂)₃ bound to SiH₃ through a bridge, in which what changes is the bridge", "Si(NH₂)₃–NHSiH₃ with each etchant"], "structures_ang": {"the separate cluster": ["N -0.501 1.489 0.628", "Si 0.413 0.029 0.599", "N 2.025 0.571 0.354", "N 0.536 -1.035 1.945", "N -0.399 -0.903 -0.616", "Si -1.293 -0.331 -1.976", "H -0.137 2.301 1.121", "H -1.515 1.454 0.710", "H 2.795 -0.093 0.399", "H 2.219 1.297 -0.332", "H -0.263 -1.604 2.216", "H 1.068 -0.753 2.766", "H -0.229 -1.908 -0.598", "H -1.598 -1.494 -2.849", "H -0.539 0.672 -2.774", "H -2.581 0.309 -1.592"], "the reactants' complex": ["N -0.761 -1.699 -0.245", "Si -0.363 -0.908 1.373", "N -1.178 -1.685 2.634", "N 1.341 -1.098 1.421", "N -0.909 0.687 1.234", "Si -1.699 1.668 2.428", "O 2.478 -0.070 -1.038", "F 0.161 -0.335 -2.323", "O -0.957 -1.164 -4.544", "O -0.407 2.087 -1.366", "O 2.250 2.612 -0.555", "H -1.775 -1.805 -0.375", "H -0.365 -2.645 -0.322", "H -0.759 -2.463 3.139", "H -2.193 -1.681 2.721", "H 1.834 -0.558 2.134", "H 1.712 -2.051 1.421", "H -0.729 1.175 0.342", "H -0.907 1.765 3.681", "H -3.039 1.139 2.791", "H -1.858 3.022 1.845", "H 1.685 -0.180 -1.619", "H -0.400 -1.152 -1.084", "H 2.164 -0.427 -0.173", "H -0.318 -1.748 -4.976", "H -0.503 -0.860 -3.714", "H 0.486 2.407 -1.115", "H -0.231 1.212 -1.791", "H 2.806 3.101 -1.180", "H 2.433 1.654 -0.741"], "saddle 1": ["N -2.029 -1.095 -0.525", "Si -0.409 -0.220 -1.001", "N -0.249 -0.997 -2.510", "N -1.026 1.367 -0.702", "N 0.612 -0.840 0.220", "Si 1.566 -2.268 0.113", "O 1.482 0.914 -1.737", "F 1.489 0.868 2.370", "O -0.928 1.745 2.144", "O 2.726 1.923 0.416", "O -2.578 -0.419 2.230", "H -1.935 -2.114 -0.588", "H -2.837 -0.842 -1.106", "H -1.029 -1.470 -2.958", "H 0.482 -0.749 -3.169", "H -0.515 2.159 -1.085", "H -2.025 1.511 -0.853", "H 0.851 -0.223 1.013", "H 0.738 -3.439 -0.280", "H 2.682 -2.184 -0.871", "H 2.159 -2.528 1.449", "H 1.353 1.624 -2.386", "H 1.953 1.334 -0.963", "H 2.248 1.540 1.220", "H -0.982 1.715 1.158", "H 0.006 1.431 2.318", "H -2.281 -0.884 0.465", "H 2.643 2.884 0.498", "H -2.204 -1.098 2.812", "H -1.961 0.357 2.308"], "intermediate 1": ["N -2.021 -0.988 -0.375", "Si -0.318 -0.275 -0.999", "N -0.344 -1.278 -2.383", "N -0.912 1.353 -0.856", "N 0.583 -0.862 0.353", "Si 1.282 -2.422 0.495", "O 1.397 0.499 -1.761", "F 1.768 1.081 2.183", "O -0.608 2.071 1.899", "O 2.899 1.656 0.009", "O -2.347 0.018 2.359", "H -1.990 -2.009 -0.297", "H -2.824 -0.767 -0.975", "H -1.148 -1.834 -2.656", "H 0.376 -1.258 -3.097", "H -0.437 2.090 -1.372", "H -1.918 1.502 -0.916", "H 0.945 -0.168 1.022", "H 0.270 -3.483 0.244", "H 2.409 -2.686 -0.447", "H 1.810 -2.580 1.875", "H 1.325 1.074 -2.541", "H 1.988 0.984 -1.087", "H 2.467 1.465 0.910", "H -0.704 1.913 0.927", "H 0.310 1.723 2.089", "H -2.236 -0.632 0.576", "H 2.908 2.620 -0.081", "H -1.730 0.793 2.282", "H -3.199 0.399 2.619"], "saddle 2": ["N -2.161 -0.903 -0.605", "Si -0.346 -0.229 -1.065", "N -0.529 -0.807 -2.681", "N -0.884 1.382 -0.618", "N 0.342 -1.227 0.187", "Si 1.895 -1.973 0.207", "O 1.363 0.386 -1.439", "F 1.921 1.458 2.425", "O -0.697 1.595 2.178", "O 2.509 1.824 0.131", "O -2.232 -0.642 2.342", "H -2.246 -1.907 -0.790", "H -2.914 -0.445 -1.128", "H -1.301 -1.402 -2.968", "H 0.264 -0.910 -3.307", "H -0.327 2.158 -0.972", "H -1.869 1.609 -0.752", "H -0.292 -1.583 0.900", "H 2.265 -2.556 -1.111", "H 3.008 -1.072 0.606", "H 1.844 -3.078 1.203", "H 1.504 0.759 -2.323", "H 1.913 1.099 -0.657", "H 2.239 1.653 1.165", "H -0.755 1.563 1.183", "H 0.277 1.520 2.353", "H -2.362 -0.774 0.403", "H 2.273 2.742 -0.072", "H -1.664 0.172 2.388", "H -3.042 -0.414 2.820"], "intermediate 2": ["N 0.059 -2.384 -1.626", "Si -0.424 -0.451 -1.081", "N 1.316 -0.146 -1.088", "N -1.355 -0.374 -2.536", "N -1.072 -1.109 0.403", "Si -2.005 -0.246 1.564", "O 2.332 -1.064 1.304", "F -2.595 2.610 -1.435", "O -0.846 1.206 -0.627", "O 0.872 2.708 0.847", "O 1.821 1.108 2.846", "H 0.709 -2.821 -0.965", "H 0.504 -2.433 -2.547", "H 1.880 -0.661 -1.763", "H 1.585 0.836 -1.149", "H -1.650 -1.194 -3.056", "H -1.968 0.415 -2.717", "H -0.989 -2.107 0.587", "H -2.443 -1.237 2.587", "H -3.234 0.381 1.006", "H -1.261 0.822 2.280", "H 1.975 -0.733 0.420", "H -0.765 -2.990 -1.669", "H 3.282 -1.190 1.161", "H -0.216 1.729 -0.071", "H -1.837 1.992 -1.083", "H 0.389 3.441 1.257", "H 1.218 2.172 1.607", "H 2.657 1.430 3.214", "H 2.060 0.292 2.331"], "saddle 3": ["N 1.464 1.024 -2.343", "Si 0.899 0.229 -0.931", "N -0.959 0.970 -1.375", "N 0.149 -1.357 -0.817", "N 0.782 1.221 0.600", "Si 2.278 1.540 1.494", "O 2.488 -0.366 -0.538", "F -2.870 0.337 0.646", "O -0.943 0.207 2.146", "O -3.037 -1.907 -0.697", "O -0.085 -2.285 1.796", "H 2.430 0.941 -2.644", "H 0.905 1.590 -2.972", "H -0.957 1.987 -1.497", "H -1.305 0.580 -2.257", "H 0.729 -2.119 -1.167", "H -0.806 -1.497 -1.148", "H 0.295 2.109 0.438", "H 2.724 0.320 2.198", "H 1.917 2.559 2.517", "H 3.357 2.106 0.655", "H 2.513 -1.140 0.040", "H -0.110 0.664 1.445", "H -1.677 0.760 -0.657", "H -0.705 -0.763 2.188", "H -1.806 0.256 1.561", "H -3.899 -1.917 -1.136", "H -3.022 -1.058 -0.179", "H 0.008 -2.005 0.837", "H -0.758 -2.983 1.795"], "intermediate 3": ["N 1.273 -0.167 2.129", "Si 0.076 -0.779 0.688", "N 1.407 -0.723 -0.443", "N -0.367 -2.149 1.620", "N -1.151 -1.385 -0.786", "Si -2.894 -1.022 -0.527", "O -0.865 0.581 0.838", "F 0.061 2.909 0.258", "O -0.714 0.295 -3.172", "O 1.166 1.750 -1.827", "O 2.263 2.536 1.551", "H 0.751 -0.037 3.001", "H 2.038 -0.815 2.342", "H 2.353 -0.767 -0.066", "H 1.363 -1.327 -1.263", "H -0.937 -2.915 1.277", "H 0.030 -2.359 2.530", "H 1.363 0.904 -1.348", "H -3.157 0.352 -0.990", "H -3.662 -1.982 -1.356", "H -3.244 -1.213 0.892", "H 1.704 0.753 1.915", "H -0.494 1.489 0.631", "H -0.885 -0.871 -1.650", "H -1.528 0.804 -3.303", "H -1.004 -2.377 -1.006", "H -0.081 0.929 -2.744", "H 0.732 2.294 -1.119", "H 2.973 2.545 0.892", "H 1.431 2.746 1.037"], "saddle 4": ["N 1.299 0.453 2.286", "Si 0.223 -0.402 1.020", "N 1.174 -0.028 -0.370", "N 0.155 -1.922 1.771", "N -1.296 -1.757 -0.863", "Si -0.611 -3.116 -1.698", "O -1.156 0.441 1.116", "F -1.794 2.229 -0.542", "O -1.847 0.668 -2.621", "O 0.752 2.773 -0.853", "O 1.427 3.239 1.732", "H 0.908 0.364 3.232", "H 2.254 0.077 2.335", "H 2.183 -0.155 -0.269", "H 0.888 -0.438 -1.257", "H -0.288 -2.731 1.350", "H 0.836 -2.190 2.478", "H 1.015 1.823 -0.773", "H -0.234 -4.137 -0.689", "H -1.508 -3.765 -2.694", "H 0.600 -2.642 -2.413", "H 1.387 1.481 2.100", "H -1.400 1.161 0.444", "H -2.093 -1.962 -0.258", "H -2.737 0.686 -3.000", "H -1.550 -0.957 -1.460", "H -1.878 1.300 -1.851", "H -0.237 2.709 -0.785", "H 1.213 3.178 0.762", "H 2.317 3.620 1.773"], "the products' complex": ["N -1.063 0.835 -0.084", "Si 0.168 0.434 1.379", "N -1.126 0.522 2.527", "N 1.452 0.039 2.810", "N 0.454 0.875 -2.648", "Si 2.182 0.827 -2.515", "O 0.559 -1.028 0.706", "F -1.470 -2.006 -0.553", "O -2.621 -1.966 1.853", "O 1.143 1.743 1.011", "O -0.980 -1.783 -3.085", "H -1.635 1.675 0.049", "H -1.700 0.043 -0.242", "H -0.932 0.565 3.525", "H 0.863 2.343 0.307", "H 1.191 -0.794 3.346", "H 2.381 -0.148 2.420", "H -2.145 -1.181 2.201", "H 2.646 2.115 -1.943", "H 2.543 -0.290 -1.610", "H 2.905 0.622 -3.803", "H 1.565 0.807 3.479", "H -0.004 -0.004 -2.927", "H -2.258 -2.058 0.937", "H 0.065 1.641 -3.201", "H -1.948 1.086 2.318", "H -1.166 -1.910 -2.112", "H -0.374 -2.500 -3.321", "H -0.541 0.950 -0.980", "H -0.155 -1.456 0.154"], "saddle 5": ["N -1.373 0.567 0.358", "Si 0.209 -0.085 0.713", "N -0.719 -1.663 1.555", "N 1.057 1.310 -0.235", "N 1.040 0.195 2.214", "Si 2.118 1.452 2.708", "O 0.834 -1.256 -0.338", "F -3.579 1.220 -3.345", "O -1.729 0.043 -2.397", "O -0.681 -3.285 -1.478", "O 0.501 1.264 -2.702", "H -2.171 0.272 0.917", "H -1.440 1.574 0.208", "H -0.053 -2.384 1.848", "H -1.359 -2.120 0.897", "H 2.080 1.271 -0.198", "H 0.798 1.286 -1.437", "H -1.745 0.119 -1.405", "H 2.450 1.223 4.136", "H 1.520 2.808 2.568", "H 3.381 1.464 1.922", "H 0.800 2.249 0.083", "H -0.835 0.506 -2.623", "H -2.766 0.716 -2.924", "H 1.183 0.736 -3.143", "H -1.272 -1.418 2.382", "H -0.124 -2.579 -1.076", "H -0.328 -4.110 -1.115", "H 0.826 -0.445 2.978", "H 1.375 -0.930 -1.072"]}, "run_times": ["search by a learned potential (OrbMol-v2) plus a model of solvation (30 atoms): 888 s on 32 vCPUs (AMD EPYC).", "convergence of saddles, with the descents to their ends, by B3LYP-D4 in C-PCM water, in PySCF, 14 runs (30 atoms): 305 to 770 s each on 8 vCPUs (AMD EPYC, Intel Xeon).", "relaxation of the lowest candidates by B3LYP-D4 in C-PCM water, in PySCF, 5 runs (30 atoms): 394 to 592 s each on 8 vCPUs (AMD EPYC, Intel Xeon).", "vibrations by B3LYP-D4 in C-PCM water, in PySCF, 10 runs (30 atoms): 470 to 726 s each on 32 vCPUs (AMD EPYC, Intel Xeon).", "def2-TZVPD single points in PySCF, in four functionals in SMD water, and in ωB97M-V also in C-PCM and a vacuum, 21 runs (3 to 30 atoms): 18 to 1,363 s each on 4 vCPUs (AMD EPYC, Intel Xeon).", "search by a learned potential (OrbMol-v2) plus a model of solvation, 4 runs (12 to 16 atoms): 99 to 386 s each on 16 vCPUs (AMD EPYC, Intel Xeon).", "relaxation of the lowest candidates by B3LYP-D4 in C-PCM water, in PySCF, 6 runs (3 to 16 atoms): 17 to 183 s each on 4 vCPUs (AMD EPYC, Intel Xeon).", "vibrations by B3LYP-D4 in C-PCM water, in PySCF (16 atoms): 174 s on 16 vCPUs (Intel Xeon).", "vibrations by B3LYP-D4 in C-PCM water, in PySCF, 5 runs (3 to 14 atoms): 7 to 233 s each on 4 vCPUs (AMD EPYC).", "search by a learned potential (OrbMol-v2) plus a model of solvation, 2 runs (3 to 7 atoms): 10 to 22 s each on 4 vCPUs (AMD EPYC)."]}